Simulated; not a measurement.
{"fragment": "Al(C2H5)2(CH3)", "formula": "AlC5H13", "face": "Al₃Ta(110)", "about": "Part of a network of reactions for the thermal atomic layer deposition of Al3Ta on itself. The slab was cut from the crystal at rev-vdW-DF2's lattice (a = 3.846, c = 8.550 Å), and is 8.1 Å thick, with its lowest 57% of atoms held and Al outermost. In rev-vdW-DF2 it had the lowest surface energy of 23 endings of 9 low-index faces that aren't polar, each in its smallest cell, at chemical potentials midway between those of the film's equilibria with its two neighbouring solids. In rev-vdW-DF2's tests of this slab with Cl, CO and an adatom, a finer k-mesh than the energies' moved an energy of adsorption by up to 0.01 eV (0.7%), a wider cell (where the site was the same) by 0.01 eV (0.6%), and more held layers by 0.04 eV (2.3%), where the percentages are of those energies' mean size.", "method": "Plane-wave PAW DFT. rev-vdW-DF2 made the structures and vibrations, from starts that learned potentials proposed, and r²SCAN+rVV10, optB88-vdW and RPBE are single points on those structures. optB88-vdW is close kin to rev-vdW-DF2, so their agreement shows little, and RPBE has no dispersion, so it binds large fragments too weakly. A star marks what is adsorbed. Each fragment is alone in its cell on a clean face, where a film that grows is crowded and rough. Energies are electronic, with no zero-point energy unless they say so. The slab is Al66Ta18, with its lowest 48 atoms held, in a cell of 1.40 nm² by 27.5 Å, with a dipole correction. Its k-mesh is 2×2 shifted for structures and 3×3 for energies, which are extrapolated from a Gaussian smearing of 0.2 eV. Each energy had a search for lower electronic states. rev-vdW-DF2's also tested for a magnet, and the other methods have spin only where it found one. Free molecules and solids were relaxed in rev-vdW-DF2 too, in cells and meshes of their own, and each method has one cutoff for them and the slab. Atoms count as bonded within 1.22 times the sum of their covalent radii plus 0.1 Å, and hollows of different stacking aren't told apart. Wavenumbers are with the slab held still, so by the reduced mass the stretch of a bond to one of its atoms is too low, by up to about half where that atom is much the lighter.", "search": "The learned potential PET-MAD relaxed 112 starts, which were made by docking it at random sites. It then tried 96 changes to the lowest. Another learned potential relaxed 144 more starts. DFT relaxed 5 of the proposed structures.", "known_errors": ["Against 9 binding energies of H, O and small molecules on Ru, Rh and Ir, derived from measurements, the mean absolute error was 0.33 eV (29% of the mean size) in rev-vdW-DF2, 0.49 (43%) in r²SCAN+rVV10, 0.33 (29%) in optB88-vdW and 0.29 (25%) in RPBE. In rev-vdW-DF2, all of them were too strong. RPBE's error is mostly that of NH₃ and two alkanes, which it binds too weakly or not at all. In rev-vdW-DF2, 7 differences between them of over 0.2 eV (0.61 on average) were 25% off, and 100% had the right sign. So rev-vdW-DF2 missed our pass mark (0.2 eV and 25%, with differences under 50% off and 85% right in sign). Trends between faces are barely tested. No measured case had a halogen, a precursor or a large ligand, or was on Mo or a compound.", "In all 26 whole reactions that were checked against tabulated enthalpies (of metal halides, carbonyls and RuO₄), all four methods put the way from the gaseous precursor to the film too far uphill, by a mean 1.6 to 1.9 eV a molecule (47% to 57% of the mean size). Their spread doesn't show this error, and how it's shared among the steps is unknown.", "A random 75 early fragments were searched again, about three times as hard and from another seed. In rev-vdW-DF2 that found a state over 0.1 eV lower (3% of a mean formation energy) in 6 of them, by at most 0.8 eV. The larger ones among them had had about 50 to 65 starts on PET-MAD, where later ones have 112."], "first_starts_that_became_something_else_on_PET-MAD": {"Al(C2H5)(CH3)* + C2H5*": 40, "Al(C2H5)2* + CH3*": 14, "Al(CH3)* + 2 C2H5*": 1}, "adsorption_energy_eV": {"reaction": "Al(C2H5)2(CH3)(g) → Al(C2H5)2(CH3)*", "rev-vdW-DF2": -1.35, "r²SCAN+rVV10": -1.54, "optB88-vdW": -1.31, "RPBE": -0.15, "range": "1.39 eV, 128% of their mean size (0.23 eV without RPBE)", "signs": "agree"}, "formation_energy_eV": {"reaction": "Al(solid) + 5 CH4(g) → Al(C2H5)2(CH3)* + 3.5 H2(g)", "rev-vdW-DF2": 2.26, "r²SCAN+rVV10": 2.43, "optB88-vdW": 2.1, "RPBE": 3.86, "range": "1.76 eV, 66% of their mean size (0.33 eV without RPBE)", "signs": "agree"}, "desorption": {"about": "Whole, by detailed balance with an ideal gas, assuming that every collision sticks with no barrier, on 15 sites a nm². It may react sooner. The adsorbate's atoms vibrate harmonically on a rigid slab, with imaginary modes and those under 50 cm⁻¹ raised to that, which understates the entropy of what is loosely bound.", "°C": [200, 300, 400], "rev-vdW-DF2_zero_point_change_on_adsorbing_eV": 0.03, "free_energy_of_adsorption_at_10_Pa_eV": {"rev-vdW-DF2": [0.2, 0.52, 0.83], "r²SCAN+rVV10": [0.0, 0.32, 0.63], "optB88-vdW": [0.24, 0.56, 0.87]}, "log10_rate_constant_per_s": {"rev-vdW-DF2": [6.1, 8.4, 10.0], "r²SCAN+rVV10": [4.0, 6.7, 8.5], "optB88-vdW": [6.5, 8.7, 10.3], "range": [2.5, 2.0, 1.8]}, "unbound_at_this_structure_or_too_weakly_bound_for_a_rate_in": ["RPBE"]}, "in_rev-vdW-DF2": {"bonded": "Al to 2 Al and 1 Ta; C to 1 Al (×2)", "bonds_to_the_slab_Å": {"Al1–Al(s)": [2.61, 2.69], "Al1–Ta(s)": [2.79], "C2–Al(s)": [2.13], "C16–Al(s)": [2.22]}, "own_bonds_Å": {"Al1–C2": 2.44, "C2–C5": 1.54, "Al1–C9": 2.0, "C9–C12": 1.53, "Al1–C16": 2.19}, "bader_charge_e": -0.98, "bader_charges_e": {"Al1": 1.4, "C2": -0.74, "C5": 0.02, "C9": -0.63, "C12": 0.03, "C16": -0.87}, "work_function_eV": {"clean": 4.01, "with_it": 3.73}, "d_band_centre_of_the_bonded_atoms_when_clean_eV": 0.47, "largest_move_of_a_slab_atom_Å": 0.19, "wavenumbers_cm-1": "50 65 81 97 111 138 141 163 180 190 206 222 235 285 300 312 374 385 538 561 580 615 641 884 890 929 949 968 990 1164 1171 1198 1203 1216 1354 1360 1381 1388 1391 1404 1418 1442 1445 1448 2847 2874 2884 2895 2909 2915 2922 2939 2968 2974 2974 2985 2993", "poses_and_their_eV_above_it_on_the_structures_mesh": [["Al to 2 Al and 1 Ta; C to 1 Al (×2)", 0.0], ["Al to 2 Al and 1 Ta; C to 1 Al (×2)", 0.02], ["Al to 4 Al and 1 Ta; C to 1 Al", 0.11]], "structure_Å": "Al1 0.00 0.00 1.54; C2 1.76 1.50 2.29; H3 1.29 0.83 3.03; H4 2.81 1.13 2.30; C5 1.71 2.92 2.89; H6 2.35 3.61 2.32; H7 2.04 2.95 3.94; H8 0.69 3.34 2.84; C9 -0.09 -1.24 3.10; H10 -0.25 -0.64 4.01; H11 -1.01 -1.85 2.99; C12 1.11 -2.18 3.31; H13 1.00 -2.83 4.19; H14 1.25 -2.86 2.44; H15 2.05 -1.62 3.42; C16 -1.43 1.48 2.30; H17 -0.78 1.52 3.18; H18 -1.77 2.53 2.20; H19 -2.32 0.88 2.56; Ta(s) 0.14 -0.44 -1.21; Al(s) -1.30 1.74 0.10; Al(s) 1.57 1.71 0.18"}, "run_times": ["a search for a fragment's poses with the learned potential PET-MAD (103 atoms): 776 s on 16 vCPUs (AMD EPYC).", "relaxations with a learned potential, and not DFT (103 atoms): 49 s on one shared H100.", "rev-vdW-DF2 relaxation of a slab, 6 runs (84 to 103 atoms): 35 to 472 s each on 16 vCPUs (AMD EPYC, Intel Xeon).", "rev-vdW-DF2 single point on a slab, with a search for lower electronic states, 3 runs (84 to 103 atoms): 17 to 321 s each on 16 vCPUs (AMD EPYC).", "r²SCAN+rVV10 single point on a slab, with a search for lower electronic states, 2 runs (84 to 103 atoms): 101 to 183 s each on 16 vCPUs (AMD EPYC).", "optB88-vdW single point on a slab, with a search for lower electronic states, 2 runs (84 to 103 atoms): 38 to 115 s each on 16 vCPUs (AMD EPYC, Intel Xeon).", "RPBE single point on a slab, with a search for lower electronic states, 2 runs (84 to 103 atoms): 43 to 45 s each on 16 vCPUs (AMD EPYC).", "rev-vdW-DF2 force constants of an adsorbate by finite differences in the DFT code, 4 runs (103 atoms): 502 to 781 s each on 16 vCPUs (AMD EPYC, Intel Xeon)."]}